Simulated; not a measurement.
{"formula": "La3VO6", "space_group": "Cmc2_1", "property": "refractive index and optical absorption", "method": {"name": "r²SCAN+U by independent particles, moved to HSE06's gap, without excitons, local fields, phonons or spin–orbit coupling", "program": "dft", "known_error": "We have no test on magnets, and in our tests on 54 other crystals with direct gaps over 1.2 eV, it missed the refractive index measured below the gap by 3% on average."}, "notes": ["In a magnet one shift for all transitions is crude, and those within an ion's own shell, which colour many such crystals, are missing. r²SCAN+U misplaces the f levels of La, so the transitions from or to them are unreliable.", "The onsets share the error of HSE06's gap. In our tests on seven magnetic oxides of Ti or V, HSE06's gap was 0.9 to 2.2 eV wider than the measured one.", "The remaining notes are on the crystal's structure and ground state.", "In our tests on oxides, the gap in r²SCAN with a U missed measured ones by 0.5 eV on average, and was about as often too wide as too narrow.", "r²SCAN+U can choose the wrong magnetic order, or give one to a crystal that really has none."], "caution": "The crystal's structure or ground state is in some doubt; see the notes after the results.", "structure": {"cell": {"a": 9.417, "b": 11.84, "c": 5.743}, "sites": [["La", "4a", 0, 0.1051, 0], ["La", "8b", 0.1945, 0.3928, 0.0367], ["V", "4a", 0, 0.3075, 0.5739], ["O", "4a", 0, 0.286, 0.2438], ["O", "4a", 0, 0.453, 0.715], ["O", "8b", 0.1518, 0.2391, 0.7425], ["O", "8b", 0.1593, 0.0119, 0.2712]], "relaxed_in": "r²SCAN+U (U = 1 eV on V)", "starting_structure": "a calculated one from the Alexandria database"}, "values": {"refractive_index_at_long_wavelengths": 2.0, "electronic_permittivity": 3.99, "refractive_index_at_589_nm": 2.05, "refractive_index_at_589_nm_by_polarisation": {"along a": 2.03, "along b": 2.05, "along c": 2.07}, "birefringence_at_long_wavelengths": 0.033, "birefringence_at_589_nm": 0.04, "abbe_number": null, "onset_of_direct_absorption_at_1_per_μm_eV": 2.85, "onset_above_band_gap_eV": 0.23, "onset_of_direct_absorption_at_10_per_μm_eV": 6.03, "direct_absorption_at_589_nm_per_μm": 0, "efficiency_of_an_ideal_solar_cell_0.5_μm_thick_by_direct_absorption_percent": 5.9}, "ground_state": {"method": "r²SCAN+U", "program": "dft", "energy_above_hull_meV_per_atom": 64, "magnetic_order": "ferromagnetic", "kind_of_order_is_decided_in_this_method": false}, "notes_on_the_results": {"notes": ["Every transition is moved up by 1.24 eV, which makes the least direct gap 2.63 eV, as in HSE06. That is also its band gap.", "The transition across r²SCAN+U's least direct gap, at Γ, is forbidden or nearly so: its Kane energy 2|p|²/m is under 0.01 eV. No transition at that point up to 3.0 eV higher has a mean Kane energy of 1 eV.", "The polarisations' onsets lie close together: their spread, from where one reaches 1 per μm to where all do, is 0.01 eV.", "Up to 10 eV, the mean ε₂, smoothed, has peaks of 0.62 at 3.1 eV, 0.51 at 4.7 eV and 5.5 at 7.6 eV.", "The mean index rises by 0.0561 from 656 to 486 nm, for an Abbe number of 18.8, which doesn't count, since the crystal absorbs at or near those wavelengths.", "Sunlight (AM1.5G) offers 4.8 mA/cm² above the band gap of 2.63 eV, of which a film 500 nm thick on a mirror, with no reflection at its front, absorbs 2.8. With only the radiative loss of a perfect absorber with that gap, a film's efficiency would be 5.9%.", "The remaining notes are on the crystal's structure and ground state.", "The magnetic order is undecided, since the lowest states are too close to rank with confidence.", "The gap depends on the order: in r²SCAN+U and on the same k-points, another state, with opposed spins and no net moment, has a gap that is 0.11 eV wider."]}, "run_times": {"this_property": ["HSE06 single point (20 atoms, 36 k-points, spin-polarised): 5.1 min on 16 vCPUs (AMD EPYC).", "r²SCAN+U single point with independent-particle optics, 2 runs (20 atoms, 128 k-points, spin-polarised): 79 s (1 k-point for the optics, 109 empty bands) and 15 min (148 empty bands) on 16 vCPUs (AMD EPYC).", "Together these used 5.8 vCPU-hours."]}}